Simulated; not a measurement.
{"formula": "MgMoN2", "space_group": "P6_3/mmc", "property": "vacancy", "of": {"defect": "N vacancy", "charge": 0}, "method": {"name": "r²SCAN supercell, relaxed in a fixed cell", "program": "dft", "known_error": "In 25 pure metals the vacancy's energy was 0.3 eV from the measured one on average and up to 1.1 eV off, and five vacancies other than O's in compounds with a gap were 0.2 to 1.1 eV too low; no alloy or metallic compound was checked, and of magnetic compounds only two oxides, whose O vacancies were 0.3 and 0.9 eV too high."}, "notes": ["It is in a supercell of 96 atoms that repeats every 10.1 Å.", "In the compound the chemical potential of N is at most its element's, and wherever it is lower, the vacancy costs less by as much.", "Only the neutral defect was calculated, though in a crystal with a gap a charged one may cost less."], "structure": {"cell": {"a": 2.909, "c": 10.527}, "sites": [["Mg", "2a", 0, 0, 0], ["Mo", "2c", "1/3", "2/3", 0.25], ["N", "4f", "1/3", "2/3", 0.6275]], "relaxed_in": "r²SCAN", "starting_structure": "a measured one from the Crystallography Open Database"}, "values": {"formation_energy_with_its_atom_put_in_its_element_eV": 3.72, "the_same_with_no_atom_moved_eV": 3.81, "element_as": "N₂ molecules", "change_of_net_moment_muB": 1.0}, "ground_state": {"method": "r²SCAN", "program": "dft", "energy_above_hull_meV_per_atom": 0, "magnetic_order": "none"}, "notes_on_the_results": {"notes": ["Relaxing moves the nearest atoms: 3 Mo by 0.02 Å outwards on average; 3 Mg by 0.04 Å outwards on average.", "The crystal's gap in r²SCAN is 0.84 eV, and the vacancy leaves 2.0 empty states in it, about 0.6 eV above the valence band, and 1.0 empty states about 0.1 eV above the valence band. Its filled levels lie in the valence band or near it, so any electrons that it frees have gone there.", "A learned potential (PET-OMat) gave DFT its first guess, and found no other low minimum by pushing the atoms around this vacancy.", "The remaining notes are on the crystal's structure and ground state.", "At its size, the gap in r²SCAN is typically 20 to 40% too narrow, by our tests, and can be under half the real one."]}, "run_times": {"this_property": ["The learned potential PET-OMat, relaxations of a supercell with a vacancy (95 atoms, 1 defect position): 44 s on 16 vCPUs (AMD EPYC).", "r²SCAN relaxation in a fixed cell, 3 runs (3×3×3 k-mesh): from 2.0 min (96 atoms, 4 steps) to 9.5 min (95 atoms, spin-polarised, 4 steps) on 16 vCPUs, summing to 16 min.", "r²SCAN single point, 4 runs (95 atoms, spin-polarised): from 2.8 min (3×3×3 k-mesh) to 6.7 min (4×4×4 k-mesh) on 16 vCPUs, summing to 17 min.", "r²SCAN single point, 2 runs (8 atoms): 2 s (324 k-points) and 3 s (768 k-points) on 4 vCPUs (AMD EPYC).", "Together these used 8.9 vCPU-hours.", "Its runs, timed or not, include those on the perfect crystal, but not any shared ones behind its element's energy."]}}